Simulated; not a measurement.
{"formula": "Na2Mn2(C2O4)3·2H2O", "space_group": "P2_1/c", "property": "electric field gradients and quadrupole couplings", "method": {"name": "r²SCAN+U+rVV10 (U = 1.7 eV on Mn)", "program": "dft", "known_error": "In our tests on 74 crystals, none a known magnet or with a U, 83 quadrupole couplings lay typically 10% from the measured ones, but small ones can be far off, and in four salts with nearly degenerate d orbitals Fe's Mössbauer splittings were mostly 1.6 to 3 times too large."}, "notes": ["The gradients are for atoms at rest. Vzz is the tensor's principal value of largest size. A coupling is the size of eQVzz/h, for the isotope's tabulated quadrupole moment Q (Stone, IAEA, INDC(NDS)-0833, 2021). A site's number counts its element's sites in the structure's order.", "The gradients are those of the magnetic state, whose order, uneven filling of the orbitals or slight distortion can give a site a gradient or an asymmetry that the structure's symmetry forbids. Where it makes a site's atoms differ, the largest is given. An NQR line leaves out the hyperfine field of that order, which would split it.", "Our tests had no ²H. Where water or a CH₃, NH₃ or NH₄ group turns, a measured coupling is an average, and can be far smaller.", "The remaining notes are on the crystal's structure and ground state.", "In our tests on oxides of divalent Mn or Ni, the gap in r²SCAN with a U was mostly too narrow, by up to 1.8 eV.", "r²SCAN+U+rVV10 can choose the wrong magnetic order, or give one to a crystal that really has none."], "caution": "Some of these results are doubtful; see the notes after them.", "structure": {"cell": {"a": 5.931, "b": 15.628, "c": 7.014, "beta": 99.76}, "sites": [["Na", "4e", 0.0337, 0.1809, 0.1995], ["Mn", "4e", 0.2317, 0.102, 0.7981], ["H", "4e", 0.3306, 0.0222, 0.1505], ["H", "4e", 0.4602, 0.1133, 0.1616], ["C", "4e", 0.006, 0.5378, 0.0718], ["C", "4e", 0.29, 0.6577, 0.7009], ["C", "4e", 0.4413, 0.7389, 0.7432], ["O", "4e", 0.0782, 0.6694, 0.6552], ["O", "4e", 0.0912, 0.1059, 0.491], ["O", "4e", 0.1104, 0.526, 0.241], ["O", "4e", 0.3186, 0.0818, 0.1066], ["O", "4e", 0.3505, 0.2301, 0.7699], ["O", "4e", 0.3489, 0.6941, 0.2874], ["O", "4e", 0.3939, 0.5872, 0.7158]], "relaxed_in": "r²SCAN+U+rVV10 (U = 1.7 eV on Mn)", "starting_structure": "a measured one from the Crystallography Open Database"}, "values": {"sites": {"Na": {"Vzz_1e21_V_per_m2": -0.98, "asymmetry": 0.23, "Vzz_axis": "along a (towards a neighbouring O)", "isotope": "23Na", "quadrupole_coupling_size_MHz": 2.47, "highest_NQR_line_MHz": 1.25}, "Mn": {"Vzz_1e21_V_per_m2": 3.24, "asymmetry": 0.4, "isotope": "55Mn", "quadrupole_coupling_size_MHz": 25.9, "highest_NQR_line_MHz": 7.54}, "H1": {"Vzz_1e21_V_per_m2": 3.43, "asymmetry": 0.11, "isotope": "2H", "quadrupole_coupling_size_MHz": 0.237, "highest_NQR_line_MHz": 0.184}, "H2": {"Vzz_1e21_V_per_m2": 2.93, "asymmetry": 0.12, "isotope": "2H", "quadrupole_coupling_size_MHz": 0.202, "highest_NQR_line_MHz": 0.158}, "C1": {"Vzz_1e21_V_per_m2": 3.69, "asymmetry": 0.27}, "C2": {"Vzz_1e21_V_per_m2": 3.87, "asymmetry": 0.36}, "C3": {"Vzz_1e21_V_per_m2": 3.72, "asymmetry": 0.26}, "O1": {"Vzz_1e21_V_per_m2": -13.0, "asymmetry": 0.57, "isotope": "17O", "quadrupole_coupling_size_MHz": 8.08, "highest_NQR_line_MHz": 2.29}, "O2": {"Vzz_1e21_V_per_m2": -11.8, "asymmetry": 0.53, "isotope": "17O", "quadrupole_coupling_size_MHz": 7.28, "highest_NQR_line_MHz": 2.08}, "O3": {"Vzz_1e21_V_per_m2": -11.8, "asymmetry": 0.57, "isotope": "17O", "quadrupole_coupling_size_MHz": 7.28, "highest_NQR_line_MHz": 2.07}, "O4": {"Vzz_1e21_V_per_m2": -12.4, "asymmetry": 0.81, "isotope": "17O", "quadrupole_coupling_size_MHz": 7.7, "highest_NQR_line_MHz": 2.1}, "O5": {"Vzz_1e21_V_per_m2": -11.4, "asymmetry": 0.69, "isotope": "17O", "quadrupole_coupling_size_MHz": 7.07, "highest_NQR_line_MHz": 1.97}, "O6": {"Vzz_1e21_V_per_m2": -12.8, "asymmetry": 0.38, "isotope": "17O", "quadrupole_coupling_size_MHz": 7.94, "highest_NQR_line_MHz": 2.32}, "O7": {"Vzz_1e21_V_per_m2": -11.9, "asymmetry": 0.58, "isotope": "17O", "quadrupole_coupling_size_MHz": 7.37, "highest_NQR_line_MHz": 2.09}}}, "ground_state": {"method": "r²SCAN+U+rVV10", "program": "dft", "energy_above_hull_meV_per_atom": 83, "magnetic_order": "antiferromagnetic"}, "notes_on_the_results": {"notes": ["Where the asymmetry is near 1, Vzz's sign and axis say little."]}, "run_times": {"this_property": ["r²SCAN+U+rVV10 single point with electric field gradients (112 atoms, 36 k-points, spin-polarised): 5.7 min on 16 vCPUs (Intel Xeon)."]}}